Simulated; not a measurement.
{"formula": "C7H6Cl2N2O", "space_group": "P2_1/c", "property": "orbital make-up of the electronic states", "method": {"name": "r²SCAN+rVV10, with Löwdin's projections of the states", "program": "our DFT code", "known_error": "In our tests on 61 crystals, our DFT code and VASP agreed within 0.05 eV on a centre and 1 point on a share nine times in ten, but another choice of orbitals often changes a share by 10 to 60% of itself, and typically moves a centre by 0.1 eV, or by 0.3 for an early metal's d and 0.7 for a metal's p."}, "notes": ["Our DFT code projects the states on free atoms' orbitals, made orthogonal by Löwdin's method, and our own script averages over energy, so counts and shares are approximate.", "A shell's centre is the mean energy of the middle 80% of its filled states, over all its element's atoms, and its marks are the means around their 10% and 90% points. Its count includes its share of the bonds, so a formally empty shell has one too.", "What a shell has below the lowest energy that is counted, as in the 2s bands of N, O and F, is left out, so its count can be short.", "Energies are from the valence-band top, and states are counted down to −12 eV. A shell may have gaps between its marks, so its centre is a mean and needn't be a level. Weight in a distant band can pull a mark far out, and the centre too.", "The shares of the highest filled and the lowest empty state are means over any states that are degenerate with them. Those within 0.3 eV can differ, since a flatter band nearby can outweigh that state.", "The rest of the states lies in shells that aren't named, such as most elements' outer s, or in no orbital, as between the atoms.", "The remaining notes are on the crystal's structure and ground state.", "In a crystal of molecules, the gap in r²SCAN+rVV10 was typically 35 to 45% narrower than by G₀W₀ in our tests."], "structure": {"cell": {"a": 7.483, "b": 14.273, "c": 8.926, "beta": 121.81}, "sites": [["C", "4e", 0.003, 0.1511, 0.1159], ["C", "4e", 0.0406, 0.5077, 0.2591], ["C", "4e", 0.0766, 0.0643, 0.1979], ["C", "4e", 0.1295, 0.2091, 0.0645], ["C", "4e", 0.1956, 0.6789, 0.4226], ["C", "4e", 0.24, 0.5367, 0.3044], ["C", "4e", 0.3196, 0.6223, 0.3871], ["H", "4e", 0.0225, 0.5589, 0.805], ["H", "4e", 0.2137, 0.2047, 0.7747], ["H", "4e", 0.2705, 0.1475, 0.5022], ["H", "4e", 0.3324, 0.0089, 0.7739], ["H", "4e", 0.4754, 0.645, 0.4228], ["H", "4e", 0.4897, 0.1812, 0.6774], ["O", "4e", 0.1349, 0.1899, 0.9322], ["N", "4e", 0.2308, 0.2187, 0.6709], ["N", "4e", 0.3449, 0.1538, 0.6355], ["Cl", "4e", 0.2924, 0.7122, 0.0193], ["Cl", "4e", 0.3236, 0.0258, 0.2514]], "relaxed_in": "r²SCAN+rVV10", "starting_structure": "a measured one from the Crystallography Open Database"}, "values": {"filled_shells": {"C 2p": {"electrons_per_atom": 2.6, "centre_eV": -4.65, "lower_mark_eV": -9.2, "upper_mark_eV": -0.5}, "H 1s": {"electrons_per_atom": 0.6, "centre_eV": -5.99, "lower_mark_eV": -9.6, "upper_mark_eV": -2.9}, "O 2p": {"electrons_per_atom": 4.7, "centre_eV": -2.82, "lower_mark_eV": -6.7, "upper_mark_eV": -0.3}, "N 2p": {"electrons_per_atom": 3.7, "centre_eV": -4.78, "lower_mark_eV": -9.3, "upper_mark_eV": -0.2}, "Cl 3p": {"electrons_per_atom": 5.1, "centre_eV": -2.88, "lower_mark_eV": -6.1, "upper_mark_eV": -1.0}}, "shares_within_0.3_eV_of_the_valence_band_top_percent": {"C 2p": 40, "N 2p": 29, "Cl 3p": 17, "O 2p": 10, "H 1s": 1, "the rest": 3}, "shares_within_0.3_eV_of_the_conduction_band_bottom_percent": {"C 2p": 83, "Cl 3p": 3, "O 2p": 2, "N 2p": 2, "H 1s": 1, "the rest": 8}, "shares_of_the_highest_filled_state_percent": {"C 2p": 61, "Cl 3p": 29, "N 2p": 7, "O 2p": 2, "the rest": 1}, "shares_of_the_lowest_empty_state_percent": {"C 2p": 80, "O 2p": 3, "N 2p": 3, "Cl 3p": 3, "H 1s": 2, "the rest": 9}}, "ground_state": {"method": "r²SCAN+rVV10", "program": "our DFT code", "energy_above_hull_meV_per_atom": 325, "magnetic_order": "none"}, "run_times": {"this_property": ["Our DFT code, r²SCAN+rVV10 single point with density of states (72 atoms, 48 k-points, 256-point k-mesh for the density of states): 5.5 min on 16 vCPUs (Intel Xeon)."]}}